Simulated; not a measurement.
{"formula": "PbF2", "space_group": "Fm-3m", "property": "sound speeds, the Debye temperature, and rough estimates of the thermal conductivity", "method": {"name": "Christoffel's equation for sound, starting from the crystal as relaxed in LDA", "program": "dft", "run_in": "LDA", "by_quantity": ["Debye temperature, longitudinal speed of sound, transverse speed of sound: LDA, from the elastic constants"], "in_general": "The elastic constants, from strained cells in the ground state's own method, give the speeds and the Debye temperature. Cahill's model gives the conductivity of a glass, and Slack's formula a rough one for the crystal, with no scattering calculated and the anharmonicity guessed from Poisson's ratio. In our test on 51 measured crystals, with r²SCAN's elastic constants, Slack's was typically off by a factor of 2.6, either way. The ground state's own program gives the stresses. Our own scripts fit the elastic constants to them, and apply the published formulas."}, "structure": {"cell": {"a": 5.812}, "sites": [["Pb", "4a", 0, 0, 0], ["F", "8c", 0.25, 0.25, 0.25]], "relaxed_in": "LDA", "starting_structure": "a measured one from the Crystallography Open Database"}, "values": {"longitudinal_sound_speed_of_a_polycrystal_in_km/s": 3.83, "shear_sound_speed_of_a_polycrystal_in_km/s": 1.75, "Debye_mean_of_the_sound_speeds_in_km/s": 1.97, "highest_sound_speed_in_any_direction_in_km/s": 3.86, "lowest_sound_speed_in_any_direction_in_km/s": 1.72, "acoustic_impedance_of_a_polycrystal_in_MRayl": 31.8, "Debye_temperature_from_the_elastic_constants_in_K": 231, "least_lattice_thermal_conductivity_at_300_K_by_Cahill's_model_in_W/(m_K)": 0.6, "lattice_thermal_conductivity_at_300_K_by_Slack's_formula_in_W/(m_K)": 2.3}, "notes_on_the_results": {"notes": ["Sound, from the elastic constants by the DFT code's LDA: in a polycrystal 3.83 km/s lengthwise and 1.75 in shear, from a bulk modulus of 87.9 GPa, a shear modulus of 25.4 GPa and a density of 8.30 g/cm³. Its acoustic impedance is 31.8 MRayl.", "The three waves' speeds in km/s are 3.86, 1.72 and 1.72 along a. Over all directions they range from 1.72 to 3.86.", "Debye temperature: 231 K, from a mean speed of 1.97 km/s, which is over the single crystal's directions and weights the slowest waves most.", "Cahill's model gives 0.60 W/(m K) at 300 K for the conductivity that its lattice would have as a glass, which is roughly the least that it could have.", "Slack's formula gives 2.3 W/(m K) at 300 K, for 3 atoms in the primitive cell and a Grüneisen parameter of 2.29, which is only guessed from Poisson's ratio, 0.37. No scattering of phonons was calculated."]}, "run_times": {"this_calculation": ["LDA relaxation in a fixed cell for the elastic constants, 2 runs (3 atoms, 7×7×7 k-mesh, 3 steps): 9 s each on 4 vCPUs (Intel Xeon)."]}}